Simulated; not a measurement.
{"formula": "Ta3Ni2Pt3", "space_group": "Immm", "property": "orbital make-up of the electronic states", "method": {"name": "r²SCAN, with Löwdin's projections of the states", "program": "our DFT code", "known_error": "In our tests on 61 crystals, our DFT code and VASP agreed within 0.05 eV on a centre and 1 point on a share nine times in ten, but another choice of orbitals often changes a share by 10 to 60% of itself, and typically moves a centre by 0.1 eV, or by 0.3 for an early metal's d and 0.7 for a metal's p."}, "notes": ["Our DFT code projects the states on free atoms' orbitals, made orthogonal by Löwdin's method, and our own script averages over energy, so counts and shares are approximate.", "A shell's centre is the mean energy of the middle 80% of its filled states, over all its element's atoms, and its marks are the means around their 10% and 90% points. Its count includes its share of the bonds, so a formally empty shell has one too.", "Energies are from the Fermi level, and states are counted down to −12 eV, or −17 for Ta 5d. A shell may have gaps between its marks, so its centre is a mean and needn't be a level. Weight in a distant band can pull a mark far out, and the centre too.", "Densities of states are of both spins, and are converged to about 5%, except beside narrow peaks and in dips. Those at the Fermi level are averaged over about 0.1 eV, so beside a steep edge they take in its tail.", "The rest of the states lies in shells that aren't named, such as most elements' outer s, or in no orbital, as between the atoms. Most metals' empty p shells aren't projected on, so their neighbours' counts and shares take in part of that weight.", "These states are calculated without spin–orbit coupling, which would split Pt 5d and Ta 5d."], "structure": {"cell": {"a": 3.931, "b": 3.964, "c": 15.177}, "sites": [["Ta", "2a", 0, 0, 0], ["Ta", "4j", 0.5, 0, 0.1391], ["Ni", "4i", 0, 0, 0.2505], ["Pt", "2c", 0.5, 0.5, 0], ["Pt", "4j", 0.5, 0, 0.3692]], "relaxed_in": "r²SCAN", "starting_structure": "a calculated one from the Alexandria database"}, "values": {"filled_shells": {"Ta 5d": {"electrons_per_atom": 4.0, "centre_eV": -2.94, "lower_mark_eV": -6.1, "upper_mark_eV": -0.4}, "Ni 3d": {"electrons_per_atom": 8.8, "centre_eV": -2.09, "lower_mark_eV": -4.0, "upper_mark_eV": -0.8}, "Pt 5d": {"electrons_per_atom": 8.8, "centre_eV": -4.29, "lower_mark_eV": -6.1, "upper_mark_eV": -1.8}}, "states_at_the_fermi_level_per_eV_per_atom": 0.8, "mean_states_per_eV_per_atom_in_ranges_from_the_fermi_level": {"−1.5 to 0 eV": 0.89, "−0.3 to 0 eV": 0.96, "0 to 0.3 eV": 0.63, "0 to 1.5 eV": 0.63}, "shares_at_the_fermi_level_percent": {"Ta 5d": 44, "Ni 3d": 28, "Pt 5d": 16, "the rest": 12}, "states_at_the_fermi_level_per_eV_per_atom_of_its_element": {"Ta 5d": 0.93, "Ni 3d": 0.9, "Pt 5d": 0.35}}, "ground_state": {"method": "r²SCAN", "program": "our DFT code", "energy_above_hull_meV_per_atom": 85, "magnetic_order": "none"}, "notes_on_the_results": {"notes": ["Within 1.5 eV of the Fermi level the density of states, per eV and atom and averaged over about 0.1 eV, is highest (1.07) at the lower end of that range. Within 1.5 eV of the Fermi level it is lowest (0.44) at +0.75 eV."]}, "run_times": {"this_property": ["Our DFT code, r²SCAN single point with density of states (8 atoms, 9×9×9 k-mesh, 17×17×17 k-mesh for the density of states): 57 s on 16 vCPUs (Intel Xeon)."]}}